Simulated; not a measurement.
{"step": "CuI* → Cu* + I*", "covered_by": "Al*, 16 in the cell, or 10.9 a nm²", "face": "θ-CuAl₂(001)", "about": "Part of a network of reactions for the thermal atomic layer deposition of CuAl2 on itself. The slab was cut from the crystal at rev-vdW-DF2's lattice (a = 6.044, c = 4.870 Å), and is 7.1 Å thick, with its lowest 55% of atoms held and Al outermost. In rev-vdW-DF2 it had the lowest surface energy of 29 endings of 9 low-index faces that aren't polar, each in its smallest cell, at chemical potentials midway between those of the film's equilibria with its two neighbouring solids. In rev-vdW-DF2's tests of this slab with Cl, CO and an adatom, a finer k-mesh than the energies' moved an energy of adsorption by up to 0.07 eV (5.8%), a wider cell (where the site was the same) by 0.02 eV (1.8%), and more held layers by 0.10 eV (8.0%), where the percentages are of those energies' mean size. The film is taken to be this form of the crystal, though it may grow in another, or be amorphous.", "method": "Plane-wave PAW DFT in our DFT code. rev-vdW-DF2 made the structures and vibrations, from starts that learned potentials proposed, and r²SCAN+rVV10, optB88-vdW and RPBE are single points on those structures. optB88-vdW is close kin to rev-vdW-DF2, so their agreement shows little. RPBE has no dispersion, so it binds large fragments too weakly, to the slab and to each other. A star marks what is adsorbed. Energies are electronic, with no zero-point energy unless they say so. PET-MAD ran with D3 dispersion. The slab is Al64Cu24, with its lowest 48 atoms held, in a cell of 1.46 nm² by 25 Å, with a dipole correction. Its k-mesh is 3×3 for structures and 3×3 for energies, which are extrapolated from a Gaussian smearing of 0.2 eV. Each energy had a search for lower electronic states. rev-vdW-DF2's also tested for a magnet, and the other methods have spin only where it found one. In a bond or a structure the slab's atoms are marked (s) and the layer's (l), and z is from the slab's highest atom under the layer alone. Atoms count as bonded within 1.22 times the sum of their covalent radii plus 0.1 Å, and hollows of different stacking aren't told apart. Wavenumbers are with the slab held still, so by the reduced mass the stretch of a bond to one of its atoms is too low, by up to about half where that atom is much the lighter. The layer is held still too, so the stretch of a heavy atom's bond to one of its light atoms can be several times too low. The layer serves as the surface. Its atoms stay near their places in the lowest arrangement found in which all touch the slab, and none of the slab's moves by over about 1.8 Å. Each energy is taken against that layer alone. Whatever the equation names is added to the whole layer. Whether such a layer would form, or last at a process's temperature, isn't tested here. Each reactant and product is at its lowest found, in a cell of its own with the whole layer.", "the_layer_alone_in_rev-vdW-DF2": {"copies_by_their_bonds": {"Al to 4 Al and 1 Cu": 8, "Al to 2 Al": 4, "Al to 1 Al": 2, "Al to 3 Al": 2}, "contacts_of_bonding_length_between_copies": {"Al–Al": 25}}, "search": "The learned potential PET-MAD began 18 scans and 40 guesses with the bonds half made, and refined the lowest. DFT tried 3 of its lowest paths, and a lower one may exist. Moves between sites are taken to be faster than the step.", "known_errors": ["Against 15 barriers of small molecules on Ru, Rh, Ir and NiAl, derived from measurements (three are those of functionals that match molecular beams, one of them RPBE), the mean absolute error was 0.41 eV (46% of the mean size) in rev-vdW-DF2, 0.50 (55%) in r²SCAN+rVV10, 0.35 (39%) in optB88-vdW and 0.16 (18%) in RPBE. On average rev-vdW-DF2 put the 7 from the gas 0.56 eV (77%) too low, the 5 splittings on the surface 0.29 eV (31%) too low and the 3 recombinations 0.28 eV (22%) too high. In rev-vdW-DF2, 29 differences between them of over 0.2 eV (0.87 on average) were 58% off, and 86% had the right sign. So rev-vdW-DF2 missed our pass mark (0.2 eV and 25%, with differences under 50% off and 85% right in sign). RPBE met it. Trends between faces are barely tested. No measured case had a halogen, a precursor or a large ligand, or was on Mo or a silicide.", "In all 26 whole reactions that were checked against tabulated enthalpies (of metal halides, carbonyls and RuO₄), all four methods put the way from the gaseous precursor to the film too far uphill, by a mean 1.6 to 1.9 eV a molecule (47% to 57% of the mean size). Their spread doesn't show this error, and how it's shared among the steps is unknown.", "That check is of clean faces. Among spectators only two values were checked, water's binding among O on Ru and CO's barrier to burning among O on Rh (with 0.44 of a layer, against the measured 0.5), and the mean absolute error was 0.18 eV (20% of the mean size) in rev-vdW-DF2, 0.33 (37%) in r²SCAN+rVV10, 0.18 (21%) in optB88-vdW and 0.27 (30%) in RPBE. These are too few for a pass.", "A lower arrangement may exist. A fragment that is no step's reactant has seldom had such a start.", "Of 161 random states and tops on covered faces, a search twice as long from another seed found one lower by over 0.1 eV for 29 (18%), by 1.12 eV at most, and only a higher one for 25. It found one for 1 of the 2 that had none.", "In 14 random cases with no spin in the narrower cells, VASP's r²SCAN+rVV10 gave the saddles' heights over their two ends within 0.008 eV of this program's on average (1.0% of their mean size), and 0.04 eV at worst."], "outcome": "The top is a saddle that was converged on DFT's forces, with a negative curvature along its mode. DFT relaxations from its two sides gave the structures before and after it. Those could stop at 0.05 eV/Å, so either may be a shelf and no true minimum.", "top_above_the_reactants_eV": {"covered": {"rev-vdW-DF2": 0.17, "r²SCAN+rVV10": 0.11, "optB88-vdW": 0.2, "RPBE": 0.29, "range": "0.18 eV, 94% of their mean size (0.09 eV without RPBE)"}, "clean": {"rev-vdW-DF2": 0.31, "r²SCAN+rVV10": 0.12, "optB88-vdW": 0.28, "RPBE": 0.42}}, "top_above_the_free_molecule_eV": {"covered": {"rev-vdW-DF2": -3.43, "r²SCAN+rVV10": -4.02, "optB88-vdW": -3.37, "RPBE": -2.69, "range": "1.33 eV, 39% of their mean size (0.65 eV without RPBE)", "signs": "agree"}, "clean": {"rev-vdW-DF2": -2.88, "r²SCAN+rVV10": -3.39, "optB88-vdW": -2.9, "RPBE": -2.13}}, "top_above_the_products_eV": {"covered": {"rev-vdW-DF2": 0.5, "r²SCAN+rVV10": 0.6, "optB88-vdW": 0.47, "RPBE": 0.49, "range": "0.13 eV, 25% of their mean size (0.13 eV without RPBE)"}, "clean": {"rev-vdW-DF2": 0.1, "r²SCAN+rVV10": 0.11, "optB88-vdW": 0.08, "RPBE": 0.08}}, "reaction_energy_eV": {"covered": {"rev-vdW-DF2": -0.32, "r²SCAN+rVV10": -0.5, "optB88-vdW": -0.27, "RPBE": -0.2, "range": "0.30 eV, 93% of their mean size (0.23 eV without RPBE)", "signs": "agree"}, "clean": {"rev-vdW-DF2": 0.22, "r²SCAN+rVV10": 0.01, "optB88-vdW": 0.21, "RPBE": 0.34}}, "rise_of_the_top_from_the_clean_face_eV": {"rev-vdW-DF2": -0.55, "r²SCAN+rVV10": -0.63, "optB88-vdW": -0.47, "RPBE": -0.56, "range": "0.16 eV, 29% of their mean size (0.16 eV without RPBE)", "signs": "agree"}, "rates": {"about": "By transition-state theory, at kT/h over the highest in free energy of the top and the two sides, with no tunnelling, diffusion or count of equivalent paths. Where two fragments meet, a constant is per site, and is to be multiplied by both coverages. The adsorbate's atoms vibrate harmonically on a rigid slab, with imaginary modes and those under 50 cm⁻¹ raised to that, which understates the entropy of what is loosely bound. They leave out the layer's own vibrations and the entropy of its arrangements.", "°C": [200, 300, 400], "forward": {"rev-vdW-DF2_zero_point_change_to_the_top_eV": -0.01, "rev-vdW-DF2_prefactor_over_the_top_at_300_°C_per_s": "2.1e+12", "log10_rate_constant_per_s": {"rev-vdW-DF2": [10.5, 10.8, 11.1], "r²SCAN+rVV10": [11.2, 11.4, 11.6], "optB88-vdW": [10.2, 10.6, 10.8], "RPBE": [9.3, 9.8, 10.2], "range": [1.9, 1.6, 1.4], "range_without_RPBE": [1.0, 0.8, 0.8]}}, "backward": {"rev-vdW-DF2_zero_point_change_to_the_top_eV": 0.0, "rev-vdW-DF2_prefactor_over_the_top_at_300_°C_per_s": "1.7e+12", "log10_rate_constant_per_s": {"rev-vdW-DF2": [7.0, 7.9, 8.5], "r²SCAN+rVV10": [5.9, 7.0, 7.8], "optB88-vdW": [7.2, 8.1, 8.7], "RPBE": [7.0, 7.9, 8.6], "range": [1.3, 1.1, 0.9], "range_without_RPBE": [1.3, 1.1, 0.9]}}, "from_the_gas": {"about": "Of an ideal gas that is trapped at every collision, and then either leaves or takes this step, on 15 sites a nm².", "collisions_per_site_and_s_at_10_Pa": [5900.0, 5300.0, 4900.0], "log10_chance_per_collision": {"rev-vdW-DF2": [0.0, 0.0, 0.0], "r²SCAN+rVV10": [0.0, 0.0, 0.0], "optB88-vdW": [0.0, 0.0, 0.0], "RPBE": [0.0, 0.0, 0.0], "range": [0.0, 0.0, 0.0], "range_without_RPBE": [0.0, 0.0, 0.0]}}}, "in_rev-vdW-DF2": {"apart": {"CuI*": "Cu to 6 Al; I to 1 Al", "Cu*": "Cu to 8 Al", "I*": "I to 2 Al"}, "along_the_path": {"before": {"eV_against_the_top_on_the_structures_mesh": -0.01, "parting_Cu1–I2_Å": 2.85, "bonded": "Cu to 6 Al; I to 1 Al"}, "top": {"eV_against_the_top_on_the_structures_mesh": 0.0, "parting_Cu1–I2_Å": 3.28, "bonded": "Cu to 7 Al; I to 1 Al"}, "after": {"eV_against_the_top_on_the_structures_mesh": -0.09, "parting_Cu1–I2_Å": 4.16, "bonded": "Cu to 7 Al; I to 1 Al"}}, "at_the_top": {"bonds_to_the_slab_Å": {"Cu1–Al(l)": [2.44, 2.47, 2.52, 2.53, 2.73], "Cu1–Al(s)": [2.63, 2.99], "I2–Al(l)": [2.58]}, "bader_charge_e": -1.92, "bader_charges_e": {"Cu1": -1.25, "I2": -0.66}, "work_function_eV": {"the_layer_alone": 4.33, "with_it": 4.44}, "wavenumbers_cm-1": "14 23 70 122 137 169", "structure_Å": "Cu1 0.00 0.00 2.10; I2 -1.55 -1.76 4.39; Al(s) -0.71 -1.02 -0.21; Al(s) 0.36 1.98 -0.10; Al(l) 2.16 1.31 2.02; Al(l) -2.07 1.07 1.39; Al(l) -0.15 2.44 2.71; Al(l) -1.11 -2.50 1.97; Al(l) 1.55 -1.78 1.37"}}, "doubts": ["Some of these results are doubtful; see the notes after them."], "notes_on_the_results": {"doubts": ["In rev-vdW-DF2 1 of 5 starts of CuI* didn't stay as they were. The lowest of those became Cu* + I*, 0.33 eV below the given state, which may be short-lived.", "On PET-MAD 8 of 40 starts of CuI* broke up, so it may split as it lands. Its state is only the lowest that stayed whole.", "Cu* on the clean face moves distant atoms of the slab by up to 0.63 Å, so its energy may include a change of the face itself.", "On a rigid slab the saddle has no imaginary mode, so its lowest one is left out of the rates.", "The clean face's top moves distant atoms of the slab by up to 0.51 Å, so its energy may include a change of the face itself."]}, "run_times": ["a search for a fragment's layers with the learned potential PET-MAD (116 atoms): 3,541 s on 16 vCPUs (AMD EPYC).", "anneals by molecular dynamics, and relaxations with a learned potential, and not DFT (104 atoms): 121 s on one shared H100.", "relaxations with a learned potential, and not DFT (104 atoms): 1 s on one shared H100.", "rev-vdW-DF2 relaxation of a slab in our DFT code, 5 runs (104 atoms): 73 to 78 s each on 16 vCPUs (AMD EPYC).", "rev-vdW-DF2 single point on a slab in our DFT code, with a search for lower electronic states, 4 runs (104 to 106 atoms): 37 to 941 s each on 16 vCPUs (AMD EPYC, Intel Xeon).", "a search for a fragment's poses with the learned potential PET-MAD (106 atoms): 463 s on 16 vCPUs (Intel Xeon).", "a search for a step's saddles with the learned potential PET-MAD (106 atoms): 633 s on 16 vCPUs (AMD EPYC).", "rev-vdW-DF2 search for a saddle and its ends in our DFT code, with the learned potential PET-MAD choosing the steps (106 atoms): 1,791 s on 32 vCPUs (Intel Xeon).", "r²SCAN+rVV10 single point on a slab in our DFT code, with a search for lower electronic states, 2 runs (104 to 106 atoms): 173 to 215 s each on 16 vCPUs (AMD EPYC, Intel Xeon).", "optB88-vdW single point on a slab in our DFT code, with a search for lower electronic states, 2 runs (104 to 106 atoms): 57 to 62 s each on 16 vCPUs (AMD EPYC).", "RPBE single point on a slab in our DFT code, with a search for lower electronic states, 2 runs (104 to 106 atoms): 44 to 53 s each on 16 vCPUs (AMD EPYC, Intel Xeon).", "rev-vdW-DF2 force constants of an adsorbate by finite differences in our DFT code (106 atoms): 371 s on 16 vCPUs (Intel Xeon)."]}